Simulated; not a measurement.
{"formula": "YSc2Pt9", "space_group": "P4/mmm", "property": "orbital make-up of the electronic states", "method": {"name": "r²SCAN, with Löwdin's projections of the states", "program": "our DFT code", "known_error": "In our tests on 61 crystals, our DFT code and VASP agreed within 0.05 eV on a centre and 1 point on a share nine times in ten, but another choice of orbitals often changes a share by 10 to 60% of itself, and typically moves a centre by 0.1 eV, or by 0.3 for an early metal's d and 0.7 for a metal's p."}, "notes": ["Our DFT code projects the states on free atoms' orbitals, made orthogonal by Löwdin's method, and our own script averages over energy, so counts and shares are approximate.", "A shell's centre is the mean energy of the middle 80% of its filled states, over all its element's atoms, and its marks are the means around their 10% and 90% points. Its count includes its share of the bonds, so a formally empty shell has one too.", "Energies are from the Fermi level, and states are counted down to −12 eV, or −17 for Y 4d and Sc 3d. A shell may have gaps between its marks, so its centre is a mean and needn't be a level. Weight in a distant band can pull a mark far out, and the centre too.", "Densities of states are of both spins, and are converged to about 5%, except beside narrow peaks and in dips. Those at the Fermi level are averaged over about 0.1 eV, so beside a steep edge they take in its tail.", "The rest of the states lies in shells that aren't named, such as most elements' outer s, or in no orbital, as between the atoms. Most metals' empty p shells aren't projected on, so their neighbours' counts and shares take in part of that weight.", "The d shells of Y and Sc are wide enough to take in part of the neighbours' states, so their weight in the filled states and at the Fermi level can be too high.", "These states are calculated without spin–orbit coupling, which would split Pt 5d."], "structure": {"cell": {"a": 4.02, "c": 12.053}, "sites": [["Y", "1a", 0, 0, 0], ["Sc", "2g", 0, 0, 0.3362], ["Pt", "1c", 0.5, 0.5, 0], ["Pt", "2e", 0, 0.5, 0.5], ["Pt", "2h", 0.5, 0.5, 0.3371], ["Pt", "4i", 0, 0.5, 0.1748]], "relaxed_in": "r²SCAN", "starting_structure": "a calculated one from the Alexandria database"}, "values": {"filled_shells": {"Y 4d": {"electrons_per_atom": 2.2, "centre_eV": -3.39, "lower_mark_eV": -5.7, "upper_mark_eV": -0.6}, "Sc 3d": {"electrons_per_atom": 1.8, "centre_eV": -3.09, "lower_mark_eV": -5.7, "upper_mark_eV": -0.6}, "Pt 5d": {"electrons_per_atom": 9.0, "centre_eV": -3.26, "lower_mark_eV": -5.4, "upper_mark_eV": -1.1}}, "states_at_the_fermi_level_per_eV_per_atom": 0.74, "mean_states_per_eV_per_atom_in_ranges_from_the_fermi_level": {"−1.5 to 0 eV": 0.8, "−0.3 to 0 eV": 0.83, "0 to 0.3 eV": 0.53, "0 to 1.5 eV": 0.17}, "shares_at_the_fermi_level_percent": {"Pt 5d": 78, "Sc 3d": 6, "Y 4d": 3, "the rest": 13}, "states_at_the_fermi_level_per_eV_per_atom_of_its_element": {"Y 4d": 0.26, "Sc 3d": 0.26, "Pt 5d": 0.77}}, "ground_state": {"method": "r²SCAN", "program": "our DFT code", "energy_above_hull_meV_per_atom": 6, "magnetic_order": "none"}, "notes_on_the_results": {"notes": ["Within 1.5 eV of the Fermi level the density of states, per eV and atom and averaged over about 0.1 eV, is highest (0.98) at the lower end of that range. Within 1.5 eV of the Fermi level it is lowest (0.032) at +1.00 eV."]}, "run_times": {"this_property": ["Our DFT code, r²SCAN single point with density of states (12 atoms, 243 k-points, 1,536-point k-mesh for the density of states): 23 s on 16 vCPUs (AMD EPYC)."]}}